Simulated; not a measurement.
{"formula": "InTaS2", "space_group": "P-6m2", "property": "phonon spectrum", "method": {"name": "harmonic phonons by finite displacements in r²SCAN", "program": "The DFT code for the forces and phonopy 4.13 for the interpolation, with our own scripts for the force constants and sums", "known_error": "In our tests on crystals that r²SCAN makes metals without moments, the entropy at 298 K was typically 2% from the measured one and at worst 13% too low (13 crystals), the highest optical frequency at Γ, without any longitudinal shift, typically 4% and at worst 14% (14), and the zone's boundary wasn't tested."}, "notes": ["The force constants are from frozen waves at 8 distinct wavevectors, on a superlattice that is at least 11 Å across. The softest waves were calculated again with more k-points.", "The electrons are smeared by 0.15 eV, which weakens any anomaly that comes from the Fermi surface.", "The sums over the modes are given whether or not the crystal survives to each temperature, and leave out anharmonicity, thermal expansion and the electrons' part.", "The k-points can move a metal's low modes far: in our tests a denser mesh raised one by half in one metal, and made a large imaginary one real in another.", "An instability that the Fermi surface causes between the calculated wavevectors could be missed, as could a weak one to a uniform strain.", "The Debye temperature is that of a Debye spectrum with the same mean frequency, and can lie far from the usual one, which rests on the sound waves.", "The dispersion's lines are in the reciprocal axes of the conventional cell, and run from Γ up to the wave that doubles the primitive cell. A point with * is interpolated, which is least sure for the lowest branches, and can make a real mode imaginary.", "The values leave out spin–orbit coupling."], "values": {"has_imaginary_modes": false, "highest_frequency_cm-1": 396, "optical_frequencies_at_gamma_cm-1": [21, 21, 90, 259, 259, 318, 318, 389, 396], "frequencies_at_zone_boundary_cm-1": {"A": [18, 18, 19, 19, 55, 76, 258, 258, 321, 321, 379, 394], "L": [31, 58, 100, 120, 125, 133, 288, 300, 326, 346, 347, 375], "M": [31, 69, 101, 120, 121, 130, 292, 300, 309, 347, 350, 386]}, "dispersion_cm-1": {"(ζ, 0, 0)": {"ζ = 0": [0, 0, 0, 21, 21, 90, 259, 259, 318, 318, 389, 396], "ζ = 1/8*": [20, 27, 37, 50, 72, 88, 266, 275, 313, 314, 383, 389], "ζ = 1/4*": [26, 60, 67, 89, 92, 115, 281, 302, 308, 318, 353, 388], "ζ = 3/8*": [30, 69, 92, 113, 117, 122, 294, 295, 320, 338, 338, 386], "ζ = 1/2": [31, 69, 101, 120, 121, 130, 292, 300, 309, 347, 350, 386]}, "(ζ, ζ, 0)": {"ζ = 0": [0, 0, 0, 21, 21, 90, 259, 259, 318, 318, 389, 396], "ζ = 1/6": [39, 65, 71, 97, 102, 124, 289, 303, 315, 320, 341, 387], "ζ = 1/4*": [58, 69, 87, 124, 126, 144, 305, 310, 313, 335, 336, 382], "ζ = 1/3": [69, 72, 86, 134, 136, 152, 297, 320, 327, 333, 336, 378], "ζ = 1/2": [31, 69, 101, 120, 121, 130, 292, 300, 309, 347, 350, 386]}, "(0, 0, ζ)": {"ζ = 0": [0, 0, 0, 21, 21, 90, 259, 259, 318, 318, 389, 396], "ζ = 1/8*": [6, 6, 17, 21, 21, 89, 259, 259, 318, 318, 387, 396], "ζ = 1/4*": [12, 12, 21, 21, 34, 85, 258, 258, 319, 319, 384, 395], "ζ = 3/8*": [16, 16, 20, 20, 48, 80, 258, 258, 320, 320, 380, 394], "ζ = 1/2": [18, 18, 19, 19, 55, 76, 258, 258, 321, 321, 379, 394]}}, "density_of_states": {"bin_width_cm-1": 20, "percent_of_modes": [0, 6, 5, 11, 9, 7, 10, 2, 0, 0, 0, 0, 0, 2, 7, 15, 10, 5, 5, 5]}, "mean_frequency_cm-1": 207, "mean_frequency_by_element_cm-1": {"In": 63, "Ta": 147, "S": 309}, "debye_temperature_of_the_mean_frequency_K": 397, "widest_gap_cm-1": 104, "branch_groups": [{"branches": 6, "range_cm-1": [0, 154], "kinetic_energy_percent": {"In": 50, "Ta": 42}}, {"branches": 6, "range_cm-1": [258, 396], "kinetic_energy_percent": {"S": 92}}], "zero_point_energy_meV_per_atom": 38.5, "vibrational_free_energy_meV_per_atom": {"50 K": 37, "100 K": 33, "200 K": 13, "298 K": -16, "600 K": -147, "1000 K": -380}, "vibrational_entropy_J_per_K_mol_atoms": {"50 K": 5.4, "100 K": 12.7, "200 K": 24.4, "298 K": 32.9, "600 K": 49.3, "1000 K": 61.8}, "isochoric_heat_capacity_J_per_K_mol_atoms": {"50 K": 7.8, "100 K": 13.4, "200 K": 20.0, "298 K": 22.4, "600 K": 24.3, "1000 K": 24.7}, "isochoric_specific_heat_at_298_K_J_per_g_K": 0.249, "mean_on_site_force_constant_N_per_m": {"In": 30, "Ta": 306, "S": 190}, "rms_displacement_along_one_axis_at_298_K_Å": {"In": 0.17, "Ta": 0.068, "S": 0.076}, "rms_displacement_along_one_axis_at_0_K_Å": {"In": 0.053, "Ta": 0.029, "S": 0.045}, "rms_displacement_by_axis_at_298_K_Å": {"In": {"c": 0.122, "perpendicular to c": 0.19}, "Ta": {"c": 0.071, "perpendicular to c": 0.066}, "S": {"c": 0.077, "perpendicular to c": 0.076}}}, "structure": {"cell": {"a": 3.31, "c": 8.816}, "sites": [["In", "1a", 0, 0, 0], ["Ta", "1d", "1/3", "2/3", 0.5], ["S", "2g", 0, 0, 0.3235]], "relaxed_in": "r²SCAN", "starting_structure": "a calculated one from the Materials Project"}, "ground_state": {"method": "r²SCAN", "program": "dft", "energy_above_hull_meV_per_atom": 0, "magnetic_order": "none"}, "notes_on_the_results": {"notes": ["The zone's boundary is listed only where a wave doubles the cell. The softest mode there has 100% of its kinetic energy on In, and moves the atoms mostly perpendicular to c. In moves furthest."]}, "run_times": {"this_property": ["r²SCAN single point, 2 runs (4 atoms): 19 s (2,400 k-points) and 33 s (5,760 k-points) on 4 vCPUs (AMD EPYC).", "r²SCAN single point, 31 runs: from 17 s (4 atoms, 2,400 k-points) to 5.4 min (24 atoms, 400 k-points) on 16 vCPUs, summing to 34 min.", "phonopy, phonon spectrum and thermal properties from given force constants (4 atoms): 1 s on 4 vCPUs (AMD EPYC).", "phonopy, phonon density of states from given force constants (4 atoms): 2 s on 4 vCPUs (AMD EPYC).", "phonopy, phonon dispersion from given force constants (4 atoms): 1 s on 4 vCPUs (AMD EPYC).", "Together these used 9.2 vCPU-hours."]}}